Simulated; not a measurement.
{"formula": "MgFeAlO4", "space_group": "P4_122", "property": "electric field gradients and quadrupole couplings", "method": {"name": "r²SCAN+U (U = 2.5 eV on Fe)", "program": "dft", "known_error": "In our tests on 74 crystals, none a known magnet or with a U, 83 quadrupole couplings lay typically 10% from the measured ones, but small ones can be far off, and in four salts with nearly degenerate d orbitals Fe's Mössbauer splittings were mostly 1.6 to 3 times too large."}, "notes": ["The gradients are for atoms at rest. Vzz is the tensor's principal value of largest size. A coupling is the size of eQVzz/h, for the isotope's tabulated quadrupole moment Q (Stone, IAEA, INDC(NDS)-0833, 2021). A site's number counts its element's sites in the structure's order.", "The gradients are those of the magnetic state, whose order, uneven filling of the orbitals or slight distortion can give a site a gradient or an asymmetry that the structure's symmetry forbids. Where it makes a site's atoms differ, the largest is given. An NQR line leaves out the hyperfine field of that order, which would split it.", "The remaining notes are on the crystal's structure and ground state.", "In our tests on oxides, the gap in r²SCAN with a U missed measured ones by 0.5 eV on average, and was about as often too wide as too narrow.", "r²SCAN+U can choose the wrong magnetic order, or give one to a crystal that really has none."], "caution": "Some of these results are doubtful; see the notes after them.", "values": {"sites": {"Mg": {"Vzz_1e21_V_per_m2": -0.5, "asymmetry": 0.36, "isotope": "25Mg", "quadrupole_coupling_size_MHz": 2.41, "highest_NQR_line_MHz": 0.706}, "Fe": {"Vzz_1e21_V_per_m2": -2.21, "asymmetry": 0.98}, "Al": {"Vzz_1e21_V_per_m2": 0.22, "asymmetry": 0.16, "Vzz_axis": "at 52° to its shortest bond (to O)", "isotope": "27Al", "quadrupole_coupling_size_MHz": 0.763, "highest_NQR_line_MHz": 0.228}, "O1": {"Vzz_1e21_V_per_m2": 4.37, "asymmetry": 0.32, "isotope": "17O", "quadrupole_coupling_size_MHz": 2.7, "highest_NQR_line_MHz": 0.795}, "O2": {"Vzz_1e21_V_per_m2": 3.68, "asymmetry": 0.81, "isotope": "17O", "quadrupole_coupling_size_MHz": 2.28, "highest_NQR_line_MHz": 0.621}}}, "structure": {"cell": {"a": 5.823, "c": 8.172}, "sites": [["Mg", "4a", 0, 0.2509, 0], ["Fe", "4c", 0.2522, 0.2522, 0.375], ["Al", "4b", 0.5, 0.2506, 0], ["O", "8d", 0.0231, 0.266, 0.7481], ["O", "8d", 0.2654, 0.4846, 0.9834]], "relaxed_in": "r²SCAN+U (U = 2.5 eV on Fe)", "starting_structure": "a calculated one from the Open Quantum Materials Database"}, "ground_state": {"method": "r²SCAN+U", "program": "dft", "energy_above_hull_meV_per_atom": 16, "magnetic_order": "antiferromagnetic"}, "notes_on_the_results": {"notes": ["By Löwdin's projections, Al's p orbital along the axis of Vzz holds 0.47 electrons, and the two across it 0.46 each on average. These counts move charge from anions to cations, so they compare only between sites with like neighbours, and to about 0.03 electron. In our tests an imbalance of under 0.2 electron followed the gradient poorly.", "Where the asymmetry is near 1, Vzz's sign and axis say little."]}, "run_times": {"this_property": ["r²SCAN+U single point with electric field gradients (28 atoms, 150 k-points, spin-polarised): 57 s on 16 vCPUs (AMD EPYC).", "r²SCAN+U single point (28 atoms, 150 k-points, spin-polarised): 75 s on 16 vCPUs (AMD EPYC).", "Together these used 35 vCPU-minutes."]}}